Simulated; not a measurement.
{"formula": "AgBi2RhO6", "space_group": "R3", "property": "infrared spectrum", "method": {"name": "r²SCAN, from the harmonic vibrations at Γ and the Born charges", "program": "dft", "known_error": "In our tests of r²SCAN on 200 measured infrared and Raman lines of 41 crystals, half of the frequencies were within 1.6% and nine in ten within 7%, soft ones worst, but no intensity was compared with a measurement."}, "notes": ["By symmetry, the optical modes are 9A + 9E, seen in both Raman and infrared spectra.", "Only a few kinds of bond are examined in naming a mode's motion, so it may also stretch others.", "The lines are at their harmonic, transverse frequencies. Stability away from Γ wasn't calculated. Intensities are areas, averaged over directions and for a mole of the formula as it's written. A relative one has the largest as 100. Brackets give the direction of the field that is absorbed. Only the main shares of the kinetic energy are given.", "The values leave out spin–orbit coupling.", "The remaining notes are on the crystal's structure and ground state.", "r²SCAN puts Cu's and Ag's filled d levels too high, so such a compound's gap is typically 0.8 to 1.5 eV too narrow, and can close."], "caution": "Some of these results are doubtful; see the notes after them.", "values": {"infrared_active_lines": 18, "strongest_line_cm-1": null}, "structure": {"cell": {"a": 5.596, "c": 15.588}, "sites": [["Ag", "3a", 0, 0, 0], ["Bi", "3a", 0, 0, 0.2132], ["Bi", "3a", 0, 0, 0.7342], ["Rh", "3a", 0, 0, 0.5323], ["O", "9b", 0.0389, 0.3452, 0.1304], ["O", "9b", 0.0615, 0.6874, 0.2769]], "relaxed_in": "r²SCAN", "starting_structure": "a calculated one from the Alexandria database"}, "ground_state": {"method": "r²SCAN", "program": "dft", "energy_above_hull_meV_per_atom": 61, "magnetic_order": "none"}, "notes_on_the_results": {"notes": ["In r²SCAN the least direct gap is only 0.29 eV, under our limit of 0.3 eV, below which the response to a field may not be converged. So the spectrum's numbers are only as calculated, and none but the number of lines counts as a value.", "The second strongest line, at 493 cm⁻¹, is 93% as strong as the strongest, so a small error could make them change places.", "The Born charges, as means over directions and each element's atoms, are 1.42 for Ag, 4.80 for Bi, 0.38 for Rh and −1.90 for O. A line's dipole needn't follow from the mean Born charges, since their principal values run from 4.07 to 5.94 for Bi, from −0.76 to 2.65 for Rh and from −4.23 to −0.49 for O."]}, "run_times": {"this_property": ["r²SCAN DFPT Γ-point phonons, permittivity and Born charges with their ground state (10 atoms, 320 k-points, further k-points of its own for the field's response): 4.0 min on 16 vCPUs (Intel Xeon)."]}}